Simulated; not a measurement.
{"subject": "Diffusion of Y along the coincidence interface of Ir(111) with Ti-terminated TiN(111)", "series": ["Solutes and the host's own atoms diffusing along the coincidence interface of Ir(111) with Ti-terminated TiN(111), in which the moving element changes", "Diffusion of Y along interfaces of Ir (fcc), in which the liner or cap changes"], "method": "Plane-wave PAW r²SCAN, at a cutoff of 570 eV, with no spin–orbit coupling, zero-point energy, tunnelling or entropy. The periodic cell has 187 sites and one defect, 10.9 Å from its images. Its size is fixed, as are the atoms at its second interface, 13.4 Å away through the Ir and 9.4 Å on the other side. The perfect crystal's cell has 108 sites, and meshes that are about as dense. A learned potential proposed the defect's forms and the hops between them, some of several atoms at once, from 4.5 Å into the Ir, where heights are negative, to 1.0 Å beyond the interface. The guest wasn't tried on the sites of the TiN or inside that, where it may lie lower. An optimiser of ours then relaxed on r²SCAN's forces the forms that might be lowest, and the forms and saddles of the lowest routes, aiming at 0.03 eV/Å, on 4 k-points and with a Gaussian smearing of 0.25 eV. Those runs had no spin. It passed by those of the host's hops that the potential, corrected by the case's DFT results, put about 0.3 eV or more under their route's top. For some lesser hop it found only a path that stays under the route's top, and no saddle. Hops in which atoms pass from site to site in a ring round the cell were left out. Each relaxed hop was traced from end to end, in steps that move no atom by more than about 1 Å, so a short one may have no points but its ends and its top. No frequencies were calculated. Each energy is a single point on 25 k-points, with a search for lower electronic states, extrapolated from a smearing of 0.15 eV. There the program solves a few k-points and interpolates to the rest, and the search's trials take a coarser mesh. The other methods are such single points on r²SCAN's deciding structures, on 25 k-points, scaled to their own volume of Ir: PBEsol (480 eV, lengths × 0.9959) and RPBE (480 eV, lengths × 1.011). Lengths, charges and moments are r²SCAN's. A route is a chain of hops that carries Y on without end, at least partly along the named direction, and its migration barrier is its highest point over that defect's lowest form. A guest and its vacancy or extra atom travel together, within about half the cell's width, so routes on which they part are left out. Each activation energy counts from the lowest state in its own cell, so where the interface binds the mover it can have a higher one than the crystal and still carry more. An activation energy adds the cost of forming that defect from the lowest state of Y in the same cell, with the host's atoms taken from or given to the perfect crystal.", "known_errors": "In random cases without a gap, a second search, twice as hard and on another potential, changed the easiest direction's value by 0.03 eV on average (2% of the mean value), and by over 0.1 eV in 4 of 32, and the other direction's by 0.02 eV on average (1% of the mean value), and by over 0.1 eV in 3 of 32. In tests, mostly of metals' grain boundaries, a new search in a cell of about twice the area changed the easiest direction's value by 0.15 eV on average (8% of the mean value), and by over 0.1 eV in 7 of 12, and the other direction's by 0.13 eV on average (6% of the mean value), and by over 0.1 eV in 3 of 11. One ordered boundary or interface at 0 K isn't a real one, which is more disordered and has many routes.", "lab_check": "This sort missed its lab check, of activation energies along wires' interfaces. Differences between liners or caps were off by 0.39 eV, or 128% of their measured size. Real liners and caps are often amorphous, and ours are crystals.", "clean_interface": {"method": "r²SCAN", "surface_cells_of_wire_and_partner": [16, 13], "angle_between_their_shortest_lattice_vectors_deg": 13.9, "wire_strain_percent": 0, "partner_principal_strains_percent": [0.8, 0.8], "wire_thickness_A": 13.4, "partner_thickness_A": 9.4, "wire_atoms_in_a_full_layer": 16, "wire_atoms_added_at_the_interface": 0, "wires_outer_layers": [{"atoms": 16, "spacing_from_the_partners_first_layer_A": 2.2}], "pairs_across_the_interface": {"Ir-N": {"shortest_A": 3.36}, "Ir-Ti": {"shortest_A": 2.41, "within_3.61_A": {"pairs_per_nm2": 46.9, "mean_A": 2.88}}}, "work_of_separation_J_m2": 5.85, "work_of_parting_one_layer_within_the_wire_J_m2": 3.65, "found_by": "learned potentials' searches over translations and the number of the wire's atoms, with the lowest forms relaxed in r²SCAN. The orientation and termination were chosen, and the interface was kept sharp."}, "doubts": ["Some of these results are doubtful; see the notes after them."], "in_the_perfect_crystal": [{"defect": "Y on a site", "searched": {"PET-MAD": {"starts": 5, "forms": 1}, "r²SCAN": {"forms": 1}}, "forms": [{"form": "A", "Y": {"neighbours_A": {"Ir": [2.78, 2.78, 2.78, 2.78, 2.78, 2.78, 2.78, 2.78, 2.78, 2.78, 2.78, 2.78]}, "next_atom_beyond_those_A": 3.82, "Voronoi_volume_A3": 15.2, "from_the_nearest_Ir_site_A": 0.0, "Bader_charge_e": 1.62}, "over_the_lowest_form_eV": {"r²SCAN": 0.0}}], "lowest_form_over_the_lowest_state_of_Y_here_eV": {"r²SCAN": 0.0, "PBEsol": 0.0, "RPBE": 0.0}}, {"defect": "Y in place of Ir, with one Ir vacancy", "searched": {"PET-MAD": {"starts": 20, "forms": 5, "paths": 14}, "r²SCAN": {"forms": 2, "paths": 2}}, "forms": [{"form": "A", "Y": {"neighbours_A": {"Ir": [2.71, 2.71, 2.71, 2.71, 2.79, 2.79, 2.9, 2.9, 2.9, 2.9, 3.0]}, "next_atom_beyond_those_A": 3.58, "Voronoi_volume_A3": 17.3, "from_the_nearest_Ir_site_A": 0.29, "Bader_charge_e": 1.67}, "emptiest_Ir_site_before_it_was_emptied": {"neighbours_A": {"Ir": [2.72, 2.72, 2.72, 2.72, 2.72, 2.72, 2.72, 2.72, 2.72, 2.72, 2.72, 2.72]}, "next_atom_beyond_those_A": 3.84, "Voronoi_volume_A3": 14.2}, "nearest_atom_to_that_site_now_A": 2.43, "Y_to_that_A": 2.43, "over_the_lowest_form_eV": {"r²SCAN": 0.0}}, {"form": "B", "Y": {"neighbours_A": {"Ir": [2.78, 2.78, 2.78, 2.78, 2.78, 2.79, 2.79, 2.79, 2.79, 2.79, 2.8, 2.8]}, "next_atom_beyond_those_A": 3.82, "Voronoi_volume_A3": 15.3, "from_the_nearest_Ir_site_A": 0.02, "Bader_charge_e": 1.63}, "emptiest_Ir_site_before_it_was_emptied": {"neighbours_A": {"Ir": [2.72, 2.72, 2.72, 2.72, 2.72, 2.72, 2.72, 2.72, 2.72, 2.72, 2.72, 2.72]}, "next_atom_beyond_those_A": 3.84, "Voronoi_volume_A3": 14.2}, "nearest_atom_to_that_site_now_A": 2.63, "Y_to_that_A": 4.69, "over_the_lowest_form_eV": {"r²SCAN": 0.52}}], "lowest_form_over_the_lowest_state_of_Y_here_eV": {"r²SCAN": 1.2, "PBEsol": 1.44, "RPBE": 1.13}, "main_hops": [{"hop": 1, "between_forms": ["A", "A"], "atoms_that_move_A": [["Y", 2.14]], "Y_at_the_top": {"neighbours_A": {"Ir": [2.57, 2.57, 2.57, 2.57]}, "next_atom_beyond_those_A": 3.03, "Voronoi_volume_A3": 18.9, "Bader_charge_e": 1.68}, "top_over_its_two_ends_eV": {"r²SCAN": [0.85, 0.85]}, "top_over_the_lowest_form_eV": {"r²SCAN": 0.85}}, {"hop": 2, "between_forms": ["A", "B"], "atoms_that_move_A": [["Ir", 2.6]], "Ir_at_the_top": {"neighbours_A": {"Ir": [2.47, 2.48, 2.5, 2.52]}, "next_atom_beyond_those_A": 2.83, "Voronoi_volume_A3": 17.8, "Bader_charge_e": 0.0}, "top_over_its_two_ends_eV": {"r²SCAN": [2.49, 1.97]}, "top_over_the_lowest_form_eV": {"r²SCAN": 2.49}}], "lowest_route_in_any_direction": {"hops_in_a_repeat": 7, "repeat_A": 2.72, "highest_hop": 2, "migration_barrier_eV": {"r²SCAN": 2.49, "PBEsol": 2.62, "RPBE": 2.33}}}, {"defect": "Y as an interstitial, or on a site beside an interstitial Ir atom", "not_calculated": "The learned potential put this defect's forms, and any routes that it found, over 1 eV above another's."}], "at_the_interface": [{"defect": "Y on a site", "searched": {"PET-MAD": {"starts": 28, "forms": 12}, "r²SCAN": {"forms": 3}}, "forms": [{"form": "A", "Y": {"height_A": -3.19, "neighbours_A": {"Ir": [2.78, 2.78, 2.78, 2.79, 2.79, 2.8, 2.81, 2.82, 2.84, 2.87, 2.88, 2.9]}, "next_atom_beyond_those_A": 3.66, "Voronoi_volume_A3": 15.9, "from_the_nearest_Ir_site_A": 0.16, "Bader_charge_e": 1.65}, "over_the_lowest_form_eV": {"r²SCAN": 0.0}}, {"form": "B", "Y": {"height_A": -3.2, "neighbours_A": {"Ir": [2.77, 2.78, 2.79, 2.79, 2.8, 2.81, 2.82, 2.82, 2.85, 2.87, 2.88, 2.89]}, "next_atom_beyond_those_A": 3.71, "Voronoi_volume_A3": 15.9, "from_the_nearest_Ir_site_A": 0.15, "Bader_charge_e": 1.65}, "over_the_lowest_form_eV": {"r²SCAN": 0.0}}, {"form": "C", "Y": {"height_A": -3.21, "neighbours_A": {"Ir": [2.76, 2.77, 2.78, 2.78, 2.78, 2.8, 2.81, 2.82, 2.84, 2.85, 2.87, 2.88]}, "next_atom_beyond_those_A": 3.7, "Voronoi_volume_A3": 15.7, "from_the_nearest_Ir_site_A": 0.15, "Bader_charge_e": 1.64}, "over_the_lowest_form_eV": {"r²SCAN": 0.03}}], "lowest_form_over_the_lowest_state_of_Y_here_eV": {"r²SCAN": 0.0, "PBEsol": 0.0, "RPBE": 0.0}}, {"defect": "Y in place of Ir, with one Ir vacancy", "searched": {"PET-MAD": {"starts": 292, "forms": 245, "paths": 506}, "r²SCAN": {"forms": 25, "paths": 16, "further_tops_looked_at": 26}}, "forms": [{"form": "A", "Y": {"height_A": -2.93, "neighbours_A": {"Ir": [2.72, 2.73, 2.73, 2.77, 2.83, 2.83, 2.9, 2.93, 3.03, 3.04, 3.11]}, "next_atom_beyond_those_A": 3.45, "Voronoi_volume_A3": 18.0, "from_the_nearest_Ir_site_A": 0.5, "Bader_charge_e": 1.7}, "emptiest_Ir_site_before_it_was_emptied": {"height_A": -1.22, "neighbours_A": {"Ti": [2.41], "Ir": [2.67, 2.67, 2.67, 2.69, 2.69, 2.7, 2.72, 2.73, 2.74]}, "next_atom_beyond_those_A": 3.47, "Voronoi_volume_A3": 14.5}, "nearest_atom_to_that_site_now_A": 2.17, "Y_to_that_A": 2.18, "over_the_lowest_form_eV": {"r²SCAN": 0.0}}, {"form": "B", "Y": {"height_A": -3.22, "neighbours_A": {"Ir": [2.75, 2.75, 2.76, 2.79, 2.83, 2.86, 2.9, 2.9, 2.99, 2.99, 3.03]}, "next_atom_beyond_those_A": 3.45, "Voronoi_volume_A3": 18.1, "from_the_nearest_Ir_site_A": 0.35, "Bader_charge_e": 1.7}, "emptiest_Ir_site_before_it_was_emptied": {"height_A": -3.39, "neighbours_A": {"Ir": [2.67, 2.68, 2.69, 2.7, 2.71, 2.71, 2.72, 2.74, 2.74, 2.74, 2.78, 2.8]}, "next_atom_beyond_those_A": 3.8, "Voronoi_volume_A3": 14.3}, "nearest_atom_to_that_site_now_A": 2.37, "Y_to_that_A": 2.37, "over_the_lowest_form_eV": {"r²SCAN": 0.1}}, {"form": "C", "Y": {"height_A": -3.27, "neighbours_A": {"Ir": [2.69, 2.75, 2.75, 2.76, 2.84, 2.85, 2.88, 2.9, 2.93, 2.93, 3.01]}, "next_atom_beyond_those_A": 3.33, "Voronoi_volume_A3": 17.5, "from_the_nearest_Ir_site_A": 0.35, "Bader_charge_e": 1.68}, "emptiest_Ir_site_before_it_was_emptied": {"height_A": -3.39, "neighbours_A": {"Ir": [2.67, 2.68, 2.69, 2.7, 2.71, 2.71, 2.72, 2.74, 2.74, 2.74, 2.78, 2.8]}, "next_atom_beyond_those_A": 3.8, "Voronoi_volume_A3": 14.3}, "nearest_atom_to_that_site_now_A": 2.42, "Y_to_that_A": 2.42, "over_the_lowest_form_eV": {"r²SCAN": 0.36}}, {"form": "D", "Y": {"height_A": -3.27, "neighbours_A": {"Ir": [2.73, 2.73, 2.74, 2.74, 2.83, 2.84, 2.85, 2.91, 2.91, 2.97, 3.06]}, "next_atom_beyond_those_A": 3.53, "Voronoi_volume_A3": 17.7, "from_the_nearest_Ir_site_A": 0.33, "Bader_charge_e": 1.68}, "emptiest_Ir_site_before_it_was_emptied": {"height_A": -3.39, "neighbours_A": {"Ir": [2.67, 2.68, 2.69, 2.7, 2.71, 2.71, 2.72, 2.74, 2.74, 2.74, 2.78, 2.8]}, "next_atom_beyond_those_A": 3.8, "Voronoi_volume_A3": 14.3}, "nearest_atom_to_that_site_now_A": 2.41, "Y_to_that_A": 2.41, "over_the_lowest_form_eV": {"r²SCAN": 0.54}}, {"form": "E", "Y": {"height_A": -3.29, "neighbours_A": {"Ir": [2.71, 2.73, 2.76, 2.76, 2.77, 2.8, 2.89, 2.9, 2.93, 2.95, 3.02]}, "next_atom_beyond_those_A": 3.41, "Voronoi_volume_A3": 17.4, "from_the_nearest_Ir_site_A": 0.3, "Bader_charge_e": 1.68}, "emptiest_Ir_site_before_it_was_emptied": {"height_A": -3.38, "neighbours_A": {"Ir": [2.69, 2.7, 2.7, 2.71, 2.71, 2.72, 2.72, 2.72, 2.74, 2.75, 2.75, 2.76]}, "next_atom_beyond_those_A": 3.77, "Voronoi_volume_A3": 14.3}, "nearest_atom_to_that_site_now_A": 2.41, "Y_to_that_A": 2.46, "over_the_lowest_form_eV": {"r²SCAN": 0.57}}, {"form": "F", "Y": {"height_A": -3.24, "neighbours_A": {"Ir": [2.75, 2.79, 2.8, 2.8, 2.81, 2.81, 2.81, 2.82, 2.82, 2.83, 2.85, 2.87]}, "next_atom_beyond_those_A": 3.63, "Voronoi_volume_A3": 15.7, "from_the_nearest_Ir_site_A": 0.14, "Bader_charge_e": 1.64}, "emptiest_Ir_site_before_it_was_emptied": {"height_A": -3.38, "neighbours_A": {"Ir": [2.69, 2.7, 2.7, 2.71, 2.71, 2.72, 2.72, 2.72, 2.74, 2.75, 2.75, 2.76]}, "next_atom_beyond_those_A": 3.77, "Voronoi_volume_A3": 14.3}, "nearest_atom_to_that_site_now_A": 2.45, "Y_to_that_A": 4.7, "over_the_lowest_form_eV": {"r²SCAN": 0.95}}], "lowest_form_over_the_lowest_state_of_Y_here_eV": {"r²SCAN": 0.69, "PBEsol": 0.83, "RPBE": 0.64}, "main_hops": [{"hop": 1, "between_forms": ["C", "E"], "atoms_that_move_A": [["Y", 2.14]], "Y_at_the_top": {"height_A": -3.31, "neighbours_A": {"Ir": [2.57, 2.6, 2.62, 2.63, 2.87, 3.01, 3.05, 3.06]}, "next_atom_beyond_those_A": 3.43, "Voronoi_volume_A3": 19.0, "Bader_charge_e": 1.69}, "top_over_its_two_ends_eV": {"r²SCAN": [0.85, 0.64]}, "top_over_the_lowest_form_eV": {"r²SCAN": 1.21}}, {"hop": 2, "between_forms": ["one that isn't listed", "one that isn't listed"], "atoms_that_move_A": [["Ir", 2.66]], "Ir_at_the_top": {"height_A": -3.13, "neighbours_A": {"Ir": [2.45, 2.51, 2.52, 2.57, 2.7, 2.91]}, "next_atom_beyond_those_A": 3.15, "Voronoi_volume_A3": 18.1, "Bader_charge_e": -0.06}, "top_over_the_lowest_form_eV": {"r²SCAN": 2.63}}, {"hop": 3, "between_forms": ["D", "F"], "atoms_that_move_A": [["Ir", 2.7]], "Ir_at_the_top": {"height_A": -3.37, "neighbours_A": {"Ir": [2.47, 2.49, 2.53, 2.58, 2.65, 2.82, 2.98, 3.02]}, "next_atom_beyond_those_A": 3.36, "Voronoi_volume_A3": 17.5, "Bader_charge_e": -0.03}, "top_over_its_two_ends_eV": {"r²SCAN": [2.14, 1.72]}, "top_over_the_lowest_form_eV": {"r²SCAN": 2.68}}], "lowest_route_along_[-101]": {"hops_in_a_repeat": 35, "repeat_A": {"[-101]": 10.87, "[1-21]": 0.0}, "highest_hop": 3, "migration_barrier_eV": {"r²SCAN": 2.68, "PBEsol": 2.9, "RPBE": 2.5}}, "lowest_route_along_[1-21]": {"hops_in_a_repeat": 35, "repeat_A": {"[-101]": 5.44, "[1-21]": 9.42}, "highest_hop": 3, "migration_barrier_eV": {"r²SCAN": 2.68, "PBEsol": 2.9, "RPBE": 2.5}}}, {"defect": "Y as an interstitial, or on a site beside an interstitial Ir atom", "not_calculated": "The learned potential put this defect's forms, and any routes that it found, over 1 eV above another's."}], "result": {"in the perfect crystal": {"carried_in_r²SCAN_by": "Y in place of Ir, with one Ir vacancy", "activation_energy_eV": {"r²SCAN": 3.69, "PBEsol": 4.06, "RPBE": 3.46}}, "along [-101]": {"carried_in_r²SCAN_by": "Y in place of Ir, with one Ir vacancy", "activation_energy_eV": {"r²SCAN": 3.37, "PBEsol": 3.73, "RPBE": 3.15}}, "along [1-21]": {"carried_in_r²SCAN_by": "Y in place of Ir, with one Ir vacancy", "activation_energy_eV": {"r²SCAN": 3.37, "PBEsol": 3.73, "RPBE": 3.15}}, "segregation_energy_eV_negative_if_bound": {"r²SCAN": -0.33, "PBEsol": -0.32, "RPBE": -0.31}, "easiest_top_over_the_lowest_state_in_the_perfect_crystal_eV": {"r²SCAN": 3.04, "PBEsol": 3.41, "RPBE": 2.84}, "easiest_direction_less_the_perfect_crystal_eV": {"r²SCAN": -0.33, "PBEsol": -0.33, "RPBE": -0.31}, "agreement": "The methods agree on the sign. In r²SCAN, PBEsol and RPBE the activation energy is lower along the interface. They span 0.02 eV, or 6% of the largest.", "with_the_segregation_energy_counted": {"about": "That difference plus the segregation energy is the change in the activation energy of the flux of Y, while it's dilute and in equilibrium with the perfect crystal. A strongly bound one soon fills its sites, and then gains less.", "easiest_direction_less_the_perfect_crystal_eV": {"r²SCAN": -0.65, "PBEsol": -0.65, "RPBE": -0.63}, "agreement": "The methods agree on the sign. In r²SCAN, PBEsol and RPBE that flux has a lower activation energy along the interface. They span 0.02 eV, or 3% of the largest."}, "log10_rates": {"about": "The common logarithm of (kT/h) exp(−E/kT), per second, with that activation energy as E. The prefactor is assumed, and entropies and correlation are left out, so it may be off by a few powers of ten.", "at_100_C": {"easiest direction": {"r²SCAN": -32.6, "PBEsol": -37.5, "RPBE": -29.7, "spread": 7.8}, "perfect crystal": {"r²SCAN": -36.9, "PBEsol": -41.9, "RPBE": -33.8, "spread": 8.1}}, "at_400_C": {"easiest direction": {"r²SCAN": -12.1, "PBEsol": -14.8, "RPBE": -10.4, "spread": 4.4}, "perfect crystal": {"r²SCAN": -14.5, "PBEsol": -17.2, "RPBE": -12.8, "spread": 4.4}}}}, "structures": {"of": "Y in place of Ir, with one Ir vacancy, at the interface, relaxed in r²SCAN", "cell_A": [[10.8748, 0.0, 0.0], [-5.4374, 9.4178, 0.0], [5.4374, -3.1393, 22.7769]], "interface_at_z_A": 11.39, "symbols": "N N N N N N N N N N N N N Ti Ti Ti Ti Ti Ti Ti Ti Ti Ti Ti Ti Ti Ir Ir Ir Ir Ir Ir Ir Ir Ir Ir Ir Ir Ir Ir Ir Ir Ti Ti Ti Ti Ti Ti Ti Ti Ti Ti Ti Ti Ti N N N N N N N N N N N N N Ti Ti Ti Ti Ti Ti Ti Ti Ti Ti Ti Ti Ti N N N N N N N N N N N N N Ti Ti Ti Ti Ti Ti Ti Ti Ti Ti Ti Ti Ti Ir Ir Ir Ir Ir Ir Ir Ir Ir Ir Ir Ir Ir Ir Ir Ir Ir Ir Ir Ir Ir Ir Ir Ir Ir Ir Ir Ir Ir Ir Ir Ir Ir Ir Ir Ir Ir Ir Ir Ir Ir Ir Ir Ir Ir Ir Ir Ir Ir Ir Ir Ir Ir Ir Ir Ir Ir Ir Ir Ir Ir Ir Ir Ir Ir Ir Ir Ir Ir Ir Ir Ir Ir Ir Ir Ir Ir Ir Y", "lowest_form_A": [[10.06, 3.41, 18.51], [12.15, 1.18, 18.54], [2.07, 4.09, 18.52], [14.24, -1.0, 18.51], [4.22, 1.89, 18.58], [4.96, 4.81, 18.58], [-0.0, 6.28, 18.48], [6.3, -0.26, 18.52], [7.12, 2.71, 18.58], [7.94, 5.58, 18.52], [8.32, -2.42, 18.51], [9.21, 0.51, 18.54], [11.26, -1.7, 18.54], [8.82, 2.23, 19.69], [10.87, -0.0, 19.68], [11.68, 2.86, 19.7], [12.95, -2.13, 19.7], [2.96, 0.66, 19.69], [3.66, 3.53, 19.69], [9.62, 5.13, 19.69], [5.07, -1.48, 19.69], [5.98, 1.4, 19.69], [6.66, 4.48, 19.69], [1.62, 5.77, 19.69], [8.0, -0.73, 19.7], [4.53, 6.53, 19.69], [-0.0, 6.28, 21.84], [4.01, -0.76, 21.88], [2.68, 1.65, 21.89], [1.41, 3.98, 21.88], [2.77, 6.32, 21.88], [6.72, -0.77, 21.88], [5.36, 1.6, 22.01], [4.14, 3.97, 22.01], [5.53, 6.27, 21.89], [9.54, -0.8, 21.83], [8.1, 1.49, 21.89], [6.81, 3.85, 22.01], [8.18, 6.21, 21.88], [12.23, -0.75, 21.83], [10.84, 1.55, 21.83], [9.53, 3.86, 21.88], [7.48, 7.18, 12.5], [9.61, 4.91, 12.5], [4.88, -1.44, 12.49], [0.91, 2.87, 12.56], [1.74, 5.85, 12.25], [7.89, -0.69, 12.48], [2.88, 0.72, 12.5], [3.81, 3.67, 12.56], [4.61, 6.54, 12.46], [10.86, -0.01, 12.51], [5.8, 1.46, 12.5], [6.68, 4.28, 12.51], [8.78, 2.11, 12.5], [-1.7, 6.69, 13.61], [0.44, 4.58, 13.59], [1.21, 7.47, 13.56], [2.55, 2.39, 13.72], [3.31, 5.34, 13.63], [9.58, -1.2, 13.63], [4.57, 0.23, 13.67], [5.44, 3.12, 13.72], [6.24, 6.0, 13.67], [12.53, -0.52, 13.65], [7.5, 0.97, 13.68], [8.35, 3.81, 13.69], [10.47, 1.67, 13.67], [7.93, 5.53, 14.85], [10.03, 3.35, 14.87], [0.0, 6.25, 14.78], [12.14, 1.17, 14.89], [2.09, 4.12, 14.84], [2.89, 6.99, 14.81], [3.33, -0.99, 14.85], [4.18, 1.91, 14.88], [5.0, 4.83, 14.87], [11.27, -1.71, 14.86], [6.25, -0.25, 14.84], [7.1, 2.65, 14.87], [9.19, 0.48, 14.87], [9.62, 5.06, 16.07], [11.72, 2.89, 16.09], [1.66, 5.79, 16.06], [2.93, 0.7, 16.11], [3.76, 3.62, 16.11], [4.57, 6.52, 16.09], [5.01, -1.47, 16.07], [5.86, 1.43, 16.11], [6.68, 4.34, 16.11], [12.95, -2.19, 16.09], [7.93, -0.73, 16.08], [8.78, 2.17, 16.11], [10.86, -0.01, 16.1], [8.36, 3.87, 17.34], [10.47, 1.69, 17.32], [0.42, 4.58, 17.32], [12.54, -0.51, 17.32], [2.5, 2.4, 17.33], [3.33, 5.3, 17.34], [9.2, 6.75, 17.32], [4.61, 0.22, 17.34], [5.43, 3.14, 17.38], [6.25, 6.04, 17.33], [6.68, -1.93, 17.32], [7.54, 0.97, 17.33], [9.6, -1.21, 17.31], [-4.07, 8.68, 1.38], [-0.02, 1.57, 1.38], [-1.4, 3.93, 1.41], [-2.71, 6.33, 1.4], [-1.33, 8.68, 1.4], [2.71, 1.58, 1.36], [1.32, 3.91, 1.41], [0.01, 6.29, 1.44], [1.4, 8.62, 1.4], [5.47, 1.58, 1.37], [4.07, 3.91, 1.36], [2.74, 6.25, 1.4], [4.1, 8.63, 1.38], [8.17, 1.56, 1.37], [6.79, 3.95, 1.37], [5.45, 6.3, 1.37], [-2.71, 7.89, 3.61], [1.37, 0.8, 3.58], [-0.0, 3.15, 3.61], [-1.38, 5.52, 3.6], [0.02, 7.87, 3.6], [4.09, 0.82, 3.6], [2.72, 3.15, 3.6], [1.37, 5.49, 3.61], [2.75, 7.85, 3.59], [6.81, 0.8, 3.59], [5.44, 3.15, 3.59], [4.11, 5.5, 3.58], [5.46, 7.86, 3.6], [9.52, 0.79, 3.59], [8.15, 3.14, 3.6], [6.8, 5.5, 3.6], [-1.36, 7.09, 5.79], [2.73, 0.03, 5.81], [1.37, 2.39, 5.85], [0.01, 4.72, 5.82], [1.39, 7.07, 5.8], [5.47, 0.03, 5.81], [4.08, 2.38, 5.83], [2.73, 4.72, 5.82], [4.11, 7.08, 5.79], [8.19, 0.03, 5.81], [6.82, 2.38, 5.82], [5.44, 4.73, 5.82], [6.8, 7.09, 5.82], [10.9, 0.03, 5.81], [9.54, 2.38, 5.83], [8.16, 4.74, 5.82], [-0.02, 6.39, 7.94], [4.12, -0.73, 8.02], [2.77, 1.56, 8.03], [2.79, 6.36, 7.95], [6.86, -0.77, 8.02], [5.46, 1.6, 8.04], [4.15, 3.91, 8.02], [5.45, 6.28, 8.04], [9.56, -0.77, 8.04], [8.17, 1.61, 8.05], [6.79, 3.95, 8.05], [8.17, 6.33, 8.01], [12.27, -0.74, 8.05], [10.86, 1.57, 8.04], [9.44, 3.95, 8.02], [0.13, 7.79, 10.18], [4.19, 0.73, 10.32], [2.73, 2.98, 10.52], [3.97, 5.41, 10.28], [2.76, 7.75, 10.26], [6.87, 0.76, 10.31], [5.43, 3.14, 10.37], [6.81, 5.55, 10.31], [5.47, 7.84, 10.34], [9.51, 0.69, 10.36], [8.12, 3.23, 10.33], [-1.29, 5.54, 10.18], [-2.64, 7.9, 10.3], [1.32, 0.79, 10.33], [-0.19, 3.02, 10.49], [1.36, 4.09, 8.45]], "top_of_the_easiest_route_A": [[10.06, 3.41, 18.51], [12.15, 1.18, 18.54], [2.07, 4.09, 18.52], [14.24, -1.0, 18.51], [4.22, 1.89, 18.58], [4.96, 4.81, 18.58], [-0.0, 6.28, 18.48], [6.3, -0.26, 18.52], [7.12, 2.71, 18.58], [7.94, 5.58, 18.52], [8.32, -2.42, 18.51], [9.21, 0.51, 18.54], [11.26, -1.7, 18.54], [8.82, 2.23, 19.69], [10.87, -0.0, 19.68], [11.68, 2.86, 19.7], [12.95, -2.13, 19.7], [2.96, 0.66, 19.69], [3.66, 3.53, 19.69], [9.62, 5.13, 19.69], [5.07, -1.48, 19.69], [5.98, 1.4, 19.69], [6.66, 4.48, 19.69], [1.62, 5.77, 19.69], [8.0, -0.73, 19.7], [4.53, 6.53, 19.69], [-0.0, 6.28, 21.84], [4.01, -0.76, 21.88], [2.68, 1.65, 21.89], [1.41, 3.98, 21.88], [2.77, 6.32, 21.88], [6.72, -0.77, 21.88], [5.36, 1.6, 22.01], [4.14, 3.97, 22.01], [5.53, 6.27, 21.89], [9.54, -0.8, 21.83], [8.1, 1.49, 21.89], [6.81, 3.85, 22.01], [8.18, 6.21, 21.88], [12.23, -0.75, 21.83], [10.84, 1.55, 21.83], [9.53, 3.86, 21.88], [7.47, 7.2, 12.52], [9.59, 4.93, 12.48], [4.86, -1.42, 12.54], [0.89, 2.85, 12.5], [1.72, 5.84, 12.42], [7.85, -0.68, 12.51], [2.87, 0.69, 12.54], [3.82, 3.64, 12.5], [4.6, 6.56, 12.54], [10.85, -0.02, 12.52], [5.82, 1.47, 12.5], [6.68, 4.3, 12.49], [8.77, 2.12, 12.49], [-1.72, 6.68, 13.64], [0.44, 4.58, 13.58], [1.2, 7.48, 13.64], [2.54, 2.4, 13.67], [3.33, 5.32, 13.65], [9.57, -1.18, 13.67], [4.57, 0.25, 13.7], [5.43, 3.13, 13.71], [6.24, 6.0, 13.69], [12.51, -0.52, 13.68], [7.5, 0.99, 13.69], [8.34, 3.82, 13.68], [10.46, 1.68, 13.66], [7.92, 5.53, 14.86], [10.04, 3.37, 14.84], [-0.02, 6.25, 14.81], [12.12, 1.19, 14.88], [2.09, 4.11, 14.83], [2.9, 7.01, 14.86], [3.32, -0.99, 14.88], [4.18, 1.92, 14.88], [4.99, 4.82, 14.87], [11.26, -1.7, 14.89], [6.24, -0.24, 14.86], [7.1, 2.66, 14.87], [9.18, 0.49, 14.87], [9.61, 5.06, 16.08], [11.71, 2.9, 16.09], [1.66, 5.79, 16.07], [2.92, 0.71, 16.11], [3.75, 3.62, 16.11], [4.57, 6.51, 16.1], [5.01, -1.46, 16.08], [5.85, 1.45, 16.12], [6.67, 4.34, 16.12], [12.94, -2.19, 16.1], [7.93, -0.72, 16.1], [8.78, 2.18, 16.1], [10.86, -0.0, 16.1], [8.36, 3.87, 17.34], [10.46, 1.69, 17.32], [0.42, 4.58, 17.32], [12.54, -0.5, 17.32], [2.51, 2.4, 17.33], [3.33, 5.3, 17.34], [9.19, 6.75, 17.33], [4.61, 0.23, 17.35], [5.43, 3.14, 17.38], [6.25, 6.04, 17.34], [6.68, -1.93, 17.33], [7.54, 0.97, 17.34], [9.6, -1.2, 17.32], [-4.08, 8.66, 1.38], [-0.02, 1.55, 1.38], [-1.39, 3.93, 1.4], [-2.72, 6.33, 1.39], [-1.34, 8.68, 1.39], [2.72, 1.58, 1.37], [1.33, 3.9, 1.39], [0.01, 6.28, 1.43], [1.41, 8.62, 1.39], [5.48, 1.58, 1.36], [4.08, 3.92, 1.37], [2.75, 6.25, 1.4], [4.11, 8.62, 1.38], [8.17, 1.56, 1.36], [6.79, 3.95, 1.36], [5.45, 6.3, 1.37], [-2.7, 7.88, 3.59], [1.36, 0.8, 3.57], [0.0, 3.12, 3.59], [-1.36, 5.48, 3.57], [0.01, 7.89, 3.57], [4.09, 0.82, 3.57], [2.74, 3.15, 3.59], [1.38, 5.48, 3.59], [2.74, 7.84, 3.6], [6.85, 0.8, 3.56], [5.46, 3.16, 3.59], [4.11, 5.51, 3.61], [5.45, 7.86, 3.61], [9.53, 0.77, 3.61], [8.16, 3.14, 3.6], [6.81, 5.52, 3.6], [-1.35, 7.08, 5.75], [2.77, 0.02, 5.8], [1.4, 2.34, 5.79], [0.02, 4.67, 5.75], [1.3, 7.06, 5.71], [5.48, 0.09, 5.72], [4.12, 2.37, 5.82], [2.74, 4.71, 5.81], [4.04, 7.08, 5.91], [8.16, -0.03, 5.9], [6.84, 2.37, 5.82], [5.44, 4.76, 5.84], [6.82, 7.1, 5.83], [10.92, 0.01, 5.83], [9.54, 2.34, 5.81], [8.17, 4.74, 5.79], [0.0, 6.11, 7.87], [2.8, 1.62, 8.04], [1.41, 3.89, 7.96], [2.2, 7.37, 8.02], [5.52, 1.77, 8.0], [4.1, 3.99, 8.03], [5.51, 6.31, 8.08], [9.7, -0.69, 8.09], [8.18, 1.6, 8.05], [6.86, 4.0, 8.04], [8.19, 6.32, 7.99], [12.35, -0.73, 8.04], [10.93, 1.61, 8.05], [9.51, 3.91, 8.01], [1.62, 5.59, 9.9], [0.41, 7.82, 10.41], [4.24, 0.89, 10.46], [2.76, 3.21, 10.28], [4.21, 5.46, 10.36], [3.05, 7.79, 10.42], [6.94, 0.8, 10.3], [5.57, 3.18, 10.35], [6.96, 5.62, 10.33], [5.66, 7.91, 10.38], [9.63, 0.84, 10.35], [8.25, 3.27, 10.31], [-1.21, 5.64, 10.16], [-2.51, 7.97, 10.4], [1.48, 0.85, 10.34], [0.05, 3.25, 10.28], [4.54, -0.75, 8.14]]}, "notes_on_the_results": {"doubts": ["For Y in place of Ir, with one Ir vacancy, at the interface: the host can rebuild around it into a structure that is 0.44 eV lower in r²SCAN, at the relaxations' settings. That was set aside, so its forms here are only metastable, and a route through rebuilt ones might have a lower top."]}, "run_times": ["search for forms and paths on the learned potential PET-MAD, 17 runs (107 to 187 atoms): 2 to 2,715 s each on 8 vCPUs (AMD EPYC, Intel Xeon).", "search for forms and paths on the learned potential PET-MAD, 2 runs (186 to 188 atoms): 3,420 to 11,669 s each on 16 vCPUs (Intel Xeon).", "force constants on the learned potential PET-MAD, from which DFT's optimiser starts, 16 runs (186 to 187 atoms): 56 to 424 s each on 8 vCPUs (AMD EPYC, Intel Xeon).", "r²SCAN relaxations of forms, paths and saddles in the DFT code, 20 runs (186 to 187 atoms): 23 to 459 s each on one H100.", "r²SCAN single point, with a search for lower electronic states, in the DFT code, 17 runs (107 to 187 atoms): 41 to 100 s each on one H100.", "PBEsol stresses of the perfect crystal, for its lattice, in the DFT code (1 atoms): 5 s on 16 vCPUs (AMD EPYC).", "PBEsol single point, with a search for lower electronic states, in the DFT code, 8 runs (107 to 187 atoms): 24 to 45 s each on one H100.", "RPBE stresses of the perfect crystal, for its lattice, in the DFT code (1 atoms): 5 s on 16 vCPUs (AMD EPYC).", "RPBE single point, with a search for lower electronic states, in the DFT code, 8 runs (107 to 187 atoms): 24 to 47 s each on one H100.", "r²SCAN single point, with a search for lower electronic states, in the DFT code, 2 runs (108 to 187 atoms): 49 to 126 s each on one H200.", "PBEsol single point, with a search for lower electronic states, in the DFT code, 2 runs (108 to 187 atoms): 20 to 70 s each on one H200.", "RPBE single point, with a search for lower electronic states, in the DFT code, 2 runs (108 to 187 atoms): 27 to 78 s each on one H200.", "r²SCAN relaxations of forms, paths and saddles in the DFT code, 5 runs (107 to 108 atoms): 357 to 1,342 s each on 8 vCPUs (AMD EPYC 9755)."]}